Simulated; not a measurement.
{"formula": "Sr2Pd3Ga2", "space_group": "C2/m", "property": "Bader charges", "method": {"name": "r²SCAN, with Bader's analysis of the density", "program": "our DFT code", "known_error": "In our tests on over 100 crystals, our DFT code's and VASP's mean charges of an element differed by 0.01 e in the median, and by about 0.3 e at most, in perchlorates, where our DFT code's match a calculation with all the electrons."}, "notes": ["A Bader charge is not an oxidation state: in a salt it's usually smaller, and in an alloy it also counts how the atoms share the space.", "Our own script averages the atoms' charges, and gives any maximum of the density on a bond between two like atoms of a non-metal or metalloid to those atoms.", "Electrons between the atoms, as in an electride, count as an atom's unless the density has a maximum there."], "structure": {"cell": {"a": 11.526, "b": 4.021, "c": 7.318, "beta": 115.07}, "sites": [["Sr", "4i", 0.3698, 0, 0.2487], ["Pd", "2a", 0, 0, 0], ["Pd", "4i", 0.153, 0, 0.4313], ["Ga", "4i", 0.3643, 0, 0.7817]], "relaxed_in": "r²SCAN", "starting_structure": "a calculated one from the Alexandria database"}, "values": {"mean_charges_e": {"Sr": 1.34, "Pd": -0.87, "Ga": -0.03}, "mean_basin_volumes_Å3": {"Sr": 20.1, "Pd": 24.7, "Ga": 19.6}}, "ground_state": {"method": "r²SCAN", "program": "our DFT code", "energy_above_hull_meV_per_atom": 84, "magnetic_order": "none"}, "run_times": {"this_property": ["Our DFT code, r²SCAN single point with Bader charges (7 atoms, 576 k-points): 12 s on 16 vCPUs (AMD EPYC)."]}}